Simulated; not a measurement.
{"formula": "Ca6MgNi", "space_group": "R-3m", "property": "relaxed structure and formation energy", "method": {"name": "r²SCAN", "program": "dft", "known_error": "On alloys and other crystals with few anions or none in our tests, it missed measured formation enthalpies by 0.05 eV per atom and volumes by 1.5% on average. Its competing phases and elements may have used any of our builds. Put on one zero, their energies agreed within 0.13 meV per atom in nine of ten, but about one magnetic run in fifty ended in another state."}, "notes": ["A learned potential took the relaxation's first steps, and DFT finished it. No distortion of lower symmetry was looked for, except any that an order of spins or orbitals brings, so the crystal may be unstable against one.", "The hull is built from a list of measured and predicted phases of these elements, in the same method. Most of those were relaxed by a learned potential and then loosely by DFT, which in a few left the potential's cell as it was.", "In our tests the cohesive energies of 22 transition metals missed by 0.4 eV per atom on average, and a compound carries its elements' errors in proportion.", "The states at the Fermi level are averaged over about 0.1 eV.", "The formation energy is relative to fcc Ca, hcp Mg and ferromagnetic fcc Ni.", "Our list of phases has no other structure of this formula, so none was compared."], "values": {"formation_energy_eV_per_atom": 0.05, "energy_above_hull_meV_per_atom": 106, "cohesive_energy_eV_per_atom": 2.31, "band_gap_eV": 0.0, "states_at_fermi_level_per_eV_per_atom": 0.64, "unenhanced_sommerfeld_coefficient_mJ_per_K2_per_mol_of_atoms": 1.51, "density_g_per_cm3": 1.83, "volume_Å3_per_atom": 36.76, "magnetic_order": "none", "dimensions_of_bonding": 3, "is_polar": false, "nearest_neighbours_Å": {"Ca–Ni": 2.68, "Ca–Mg": 3.79}, "neighbours": {"Ca": "1 Ni at 2.68 Å, 7 Ca (1 at 3.61 and 6 at 3.79 Å) and 2 Mg at 3.79 and 3.88 Å", "Mg": "12 Ca (6 at 3.79 and 6 at 3.88 Å)", "Ni": "6 Ca at 2.68 Å [octahedron]"}, "lowest_mixture_of_other_formulas": [{"formula": "Ca", "share_of_atoms": 0.5}, {"formula": "Ca3Ni2", "space_group": "C2/m", "share_of_atoms": 0.312, "formation_energy_eV_per_atom": -0.102, "structure_is_from": "our own calculations"}, {"formula": "CaMg2", "space_group": "P6_3/mmc", "share_of_atoms": 0.188, "formation_energy_eV_per_atom": -0.131, "structure_is_from": "the Materials Project"}], "energy_above_that_mixture_meV_per_atom": 106}, "structure": {"cell": {"a": 10.354, "c": 9.501}, "sites": [["Ca", "18h", 0.1221, 0.8779, 0.6628], ["Mg", "3a", 0, 0, 0], ["Ni", "3b", 0, 0, 0.5]], "relaxed_in": "r²SCAN", "before_relaxation": {"source": "a calculated one from the Alexandria database", "space_group": "R-3m", "cell": {"a": 10.351, "c": 9.504}, "sites": [["Ca", "18h", 0.123, 0.877, 0.6627], ["Mg", "3a", 0, 0, 0], ["Ni", "3b", 0, 0, 0.5]]}}, "notes_on_the_results": {"notes": ["No moments survive from a start with parallel spins."]}, "run_times": {"relaxation_and_ground_state": ["The learned potential PET-OMat, first guess at the structure, which DFT may not use (8 atoms): 10 s on 4 vCPUs (Intel Xeon).", "r²SCAN single point, 3 runs (8 atoms): from 7 s (128 k-points, light settings) to 53 s (54 k-points, spin-polarised) on 4 vCPUs (Intel Xeon), summing to 74 s.", "r²SCAN relaxation, 2 runs (8 atoms): 9 s (175 k-points, 5 steps) and 12 s (325 k-points, 4 steps) on 16 vCPUs (Intel Xeon).", "r²SCAN single point with band energies (8 atoms, 160 k-points, bands at 94 k-points): 8 s on 16 vCPUs (AMD EPYC).", "Together these used 13 vCPU-minutes."]}}